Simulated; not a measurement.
{"formula": "SrPtAs2", "space_group": "Cmcm", "property": "electric field gradients and quadrupole couplings", "method": {"name": "r²SCAN", "program": "dft", "known_error": "In our tests on 74 crystals, 83 quadrupole couplings of various elements lay typically 10% from the measured ones, and within 25% four times in five, though small ones can be far off."}, "notes": ["The gradients are for atoms at rest. Vzz is the tensor's principal value of largest size. A coupling is the size of eQVzz/h, for the isotope's tabulated quadrupole moment Q (Stone, IAEA, INDC(NDS)-0833, 2021). A site's number counts its element's sites in the structure's order.", "Spin–orbit coupling is left out, which can move the gradients at and beside Pt. In our tests it moved some heavy elements' by next to nothing, and Bi's in Bi₂Se₃ by over half."], "caution": "Some of these results are doubtful; see the notes after them.", "structure": {"cell": {"a": 4.503, "b": 16.788, "c": 4.677}, "sites": [["Sr", "4c", 0, 0.1055, 0.25], ["Pt", "4c", 0, 0.3151, 0.25], ["As", "4c", 0, 0.4646, 0.25], ["As", "4c", 0, 0.7461, 0.25]], "relaxed_in": "r²SCAN", "starting_structure": "a calculated one from the Alexandria database"}, "values": {"sites": {"Sr": {"Vzz_1e21_V_per_m2": 1.18, "asymmetry": 0.27, "isotope": "87Sr", "quadrupole_coupling_size_MHz": 8.68, "highest_NQR_line_MHz": 1.44}, "Pt": {"Vzz_1e21_V_per_m2": null}, "As1": {"Vzz_1e21_V_per_m2": 22.2, "asymmetry": 0.67, "Vzz_axis": "along c", "isotope": "75As", "quadrupole_coupling_size_MHz": 167, "highest_NQR_line_MHz": 89.6}, "As2": {"Vzz_1e21_V_per_m2": -9.36, "asymmetry": 0.04, "Vzz_axis": "along b", "isotope": "75As", "quadrupole_coupling_size_MHz": 70.4, "highest_NQR_line_MHz": 35.2}}}, "ground_state": {"method": "r²SCAN", "program": "dft", "energy_above_hull_meV_per_atom": 66, "magnetic_order": "none"}, "notes_on_the_results": {"notes": ["In 10²¹ V/m², Vzz comes out as −5.43 (asymmetry 0.56) at Pt. That isn't given as a value, since it's what is left of large parts that cancel, on which our codes have disagreed.", "By Löwdin's projections, As1's p orbital along the axis of Vzz holds 0.95 electrons, and the two across it 1.31 each on average; As2's p orbital along the axis of Vzz holds 1.28 electrons, and the two across it 1.11 each on average. These counts move charge from anions to cations, so they compare only between sites with like neighbours, and to about 0.03 electron. In our tests such counts followed large changes of a gradient, but not always those of about 10%.", "At Sr, a coarser mesh of k-points may change the gradient by up to a quarter, or by 0.04 × 10²¹ V/m² where it is small."]}, "run_times": {"this_property": ["r²SCAN single point with electric field gradients, 2 runs (8 atoms): 11 s (1,050 k-points) and 18 s (2,400 k-points) on 16 vCPUs (AMD EPYC).", "r²SCAN single point (8 atoms, 540 k-points): 42 s on 4 vCPUs (AMD EPYC).", "Together these used 11 vCPU-minutes."]}}